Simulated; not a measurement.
{"material": "amorphous SiO₂/largely crystalline HfO₂ with an oxide layer of 75% Ca and 25% Sc", "family": "dipole layers between amorphous silica and largely crystalline hafnia", "design": {"dopant": "Ca", "codopant": "Sc", "share": 25}, "added_cations_1e14_per_cm2": {"Ca": 5.44, "Sc": 1.81}, "method": "Learned potentials made this structure. NEP89 quenched the two films, and PET-MAD relaxed them, and then, with every mass set to 25 u, melted the middle of the stack at 5000 K, held it at 3200 K for 4.5 ps, cooled it to 1400 K in 9 ps and then to 100 K, and relaxed it. r²SCAN at 500 eV (PAW, Γ point, dipole correction) then relaxed it for up to 12 steps, towards 0.12 eV/Å. Atoms tagged 0 stayed where the potentials put them, and those tagged 2 moved as one body. The undoped stacks' and crystalline oxides' values were calculated beforehand in the DFT code, with the same PAW files. A threshold shift is the vacuum step of a blank, which is the same stack with a layer of HfO₂, less this stack's.", "check_against_measurements": "This method missed its check: for six elements, differences between mean shifts were 0.32 V off, where 0.25 was allowed and predicting no change gives 0.44. That supports a large change's direction, and not its size. The other quantities are unchecked. No measured shift was compared for Ca. Measured with Sc alone, in other stacks: −0.05 V for a whole film of its oxide, with fixed charge taken out (Adachi et al., ECS Transactions 11(4), 157, 2007).", "limits": "There is no silicon channel, gate metal or fixed charge, and the layer was put at the interface by hand. The potentials have no explicit long-range electrostatics. PET-MAD's energies favour large dipoles more than r²SCAN's do, so it probably exaggerates differences between layers. The slab's free faces can set its gap. The melt's height is fixed by an assumed volume for each oxide, which the added thickness mostly repeats.", "note": "This is one small glass. Its step scatters from glass to glass by 0.6 to 1.2 V, depending on the layer, so only the mean of many is a prediction. A state's shares are as the DFT code divides it among the atoms, and another division would give other shares.", "zero_of_the_shifts": "The blank only adds HfO₂ to HfO₂, which should shift nothing, yet its vacuum step lies 0.26 ± 0.05 V from that of the stack with no layer, for an unknown cause. So the zero of these shifts is unsure by about that much, and those from the blank were mostly more negative than the measured ones.", "threshold_shift_of_all_cells_V": {"mean": -0.64, "standard_error": 0.078, "cells": 128, "mean_from_the_stack_with_no_layer": -0.376}, "r2SCAN": {"vacuum_step_hafnia_less_silica_eV": 0.894, "slab_gap_eV": 3.161, "highest_filled_state_shares": {"Si": 0.0, "O": 0.95, "Hf": 0.04, "Ca": 0.0, "Sc": 0.0}, "lowest_empty_state_shares": {"Si": 0.23, "O": 0.69, "Hf": 0.03, "Ca": 0.05, "Sc": 0.0}, "threshold_shift_V": -2.689, "largest_force_left_eV_per_angstrom": 0.118, "dopants": {"Ca": {"effective_coordination_number": 4.8, "oxygen_bond_angstrom": 2.326, "share_of_its_oxygens_on_Si": 0.33, "share_of_its_oxygens_on_Hf": 0.75}, "Sc": {"effective_coordination_number": 5.65, "oxygen_bond_angstrom": 2.126, "share_of_its_oxygens_on_Si": 0.0, "share_of_its_oxygens_on_Hf": 1.0}}, "Si_O_Si_bridges": 44, "oxygens_on_one_Si": 8, "O_O_bonds": 0}, "structure_from_the_learned_potentials": {"cell_angstrom": [10.5, 10.5, 29.0], "elements": "Si O O Si O O Si O O O O O O O O O O O Si Si O Si O O O O Si Si O O Si O O Si Si O Si O Si Si O O O O Si Si O O O O O O O Si Si O O O Si Si Si O O Si O O O Si O O O Si O O O O Hf O O O O Hf O O O O Hf O O O O O O Hf O Hf O O Hf O O O O Hf Hf Hf Hf Hf O Hf Hf Hf Hf O Hf Hf Hf O Hf O O O O Hf O Hf O O O O O O O O O O Hf O O Hf O Hf O O O Ca O Ca Ca Ca Ca O O Sc O O O Sc Ca O O", "tags": "00100110100011011001000010011011101100100111100001101101110010010111010111121121111211222212122221221222112121112122112211122111221212221122211211111111111111111", "positions_angstrom": [[9.808, 4.388, 6.257], [6.827, 3.411, 8.051], [8.01, 8.965, 12.427], [0.954, 9.727, 6.705], [6.502, 7.398, 5.709], [4.911, 6.606, 10.116], [2.892, 4.439, 9.309], [2.878, 5.903, 8.613], [8.334, 7.787, 10.032], [0.759, 0.532, 5.719], [5.803, 4.938, 6.261], [9.678, 7.114, 7.713], [3.132, 3.84, 13.631], [4.956, 0.012, 11.546], [9.866, 4.404, 7.872], [3.046, 8.289, 9.613], [0.423, 4.851, 12.835], [4.779, 7.23, 7.546], [6.358, 0.833, 6.693], [9.688, 1.596, 11.022], [8.28, 4.0, 5.863], [10.03, 7.358, 6.15], [0.396, 3.266, 5.765], [7.738, 0.859, 7.592], [6.426, 4.452, 10.3], [0.888, 8.255, 6.024], [6.811, 3.658, 6.455], [0.94, 10.154, 11.978], [2.487, 9.475, 12.078], [4.859, 0.7, 7.409], [0.004, 4.087, 9.314], [1.688, 6.934, 11.59], [2.685, 1.216, 14.315], [3.263, 0.778, 7.843], [5.828, 3.355, 9.285], [2.852, 4.64, 10.93], [3.914, 7.117, 8.889], [10.159, 9.804, 7.727], [3.634, 3.908, 12.123], [6.037, 6.415, 6.904], [4.265, 3.652, 8.87], [9.55, 6.83, 12.158], [5.813, 1.856, 9.949], [1.54, 3.635, 9.0], [5.821, 5.708, 11.108], [0.844, 1.93, 6.57], [7.196, 6.24, 8.063], [6.655, 10.052, 5.712], [10.175, 5.834, 5.583], [3.905, 2.413, 11.606], [0.05, 5.457, 10.177], [2.39, 1.992, 7.133], [0.623, 9.142, 10.675], [4.423, 1.209, 10.657], [7.415, 8.677, 6.106], [0.718, 1.161, 11.392], [9.72, 3.034, 10.279], [3.344, 0.9, 9.469], [9.21, 0.554, 8.238], [8.287, 7.394, 8.481], [0.361, 5.964, 11.691], [6.299, 2.237, 5.848], [8.869, 8.301, 5.462], [2.038, 8.352, 10.897], [10.222, 1.77, 7.769], [6.895, 6.636, 11.831], [8.682, 1.267, 12.22], [3.378, 2.594, 14.751], [7.6, 8.695, 7.748], [9.042, 0.571, 9.839], [2.43, 9.941, 7.373], [8.221, 7.574, 11.664], [5.702, 2.711, 18.504], [9.996, 3.904, 15.882], [6.732, 3.681, 16.111], [6.264, 9.099, 23.527], [5.871, 4.461, 14.433], [1.054, 0.765, 17.531], [2.766, 9.102, 23.529], [2.892, 2.609, 19.329], [10.0, 0.315, 19.7], [8.728, 10.322, 14.063], [5.046, 2.492, 14.664], [4.511, 6.696, 21.525], [5.019, 6.096, 14.985], [4.557, 0.133, 17.739], [4.509, 2.698, 23.101], [9.762, 6.66, 23.486], [1.013, 9.421, 21.716], [2.762, 3.847, 23.538], [3.464, 7.91, 18.28], [6.26, 1.406, 23.472], [4.657, 5.618, 17.656], [2.763, 0.036, 21.995], [1.005, 1.45, 21.516], [6.265, 0.037, 21.999], [4.508, 1.446, 21.515], [0.764, 8.751, 17.845], [9.764, 0.04, 22.002], [9.764, 9.104, 23.534], [8.726, 1.632, 14.993], [4.514, 9.419, 21.71], [8.013, 1.45, 21.52], [4.514, 7.952, 23.105], [1.095, 1.657, 19.393], [6.277, 4.462, 17.968], [1.01, 2.698, 23.106], [9.976, 4.886, 17.723], [6.257, 3.847, 23.528], [9.692, 9.989, 17.854], [4.351, 7.395, 16.368], [9.481, 4.956, 14.299], [8.015, 7.953, 23.106], [9.591, 9.707, 15.754], [6.261, 5.287, 22.005], [2.761, 5.288, 22.011], [4.525, 6.678, 19.494], [1.048, 5.956, 17.37], [1.013, 7.954, 23.111], [9.761, 1.408, 23.476], [6.215, 5.385, 19.836], [2.68, 0.082, 19.74], [3.018, 8.695, 15.668], [9.763, 5.29, 22.012], [8.016, 6.698, 21.524], [6.431, 9.54, 18.248], [0.141, 9.947, 13.325], [6.109, 7.927, 19.418], [8.013, 4.172, 21.719], [8.017, 9.421, 21.713], [7.99, 5.481, 17.811], [2.763, 6.659, 23.482], [6.087, 0.156, 19.9], [2.759, 1.405, 23.467], [1.012, 4.174, 21.724], [6.266, 6.657, 23.476], [6.966, 1.566, 15.827], [6.683, 0.109, 14.487], [4.508, 4.17, 21.714], [8.011, 2.701, 23.106], [9.76, 3.849, 23.538], [4.499, 1.378, 19.367], [0.326, 3.307, 18.542], [1.009, 6.701, 21.528], [4.997, 4.876, 12.307], [7.12, 0.038, 11.073], [5.873, 8.477, 16.602], [4.186, 10.14, 13.848], [0.683, 7.932, 15.723], [2.603, 4.316, 17.97], [0.659, 1.934, 15.667], [7.652, 0.507, 17.36], [7.618, 4.624, 13.668], [2.631, 9.762, 17.779], [2.715, 3.117, 16.092], [9.584, 6.61, 15.122], [9.75, 5.821, 19.677], [7.95, 6.828, 19.44], [1.166, 7.131, 19.35], [2.847, 5.617, 19.897], [8.385, 8.62, 18.488]]}, "structure_after_r2SCAN": {"cell_angstrom": [10.5, 10.5, 29.0], "elements": "Si O O Si O O Si O O O O O O O O O O O Si Si O Si O O O O Si Si O O Si O O Si Si O Si O Si Si O O O O Si Si O O O O O O O Si Si O O O Si Si Si O O Si O O O Si O O O Si O O O O Hf O O O O Hf O O O O Hf O O O O O O Hf O Hf O O Hf O O O O Hf Hf Hf Hf Hf O Hf Hf Hf Hf O Hf Hf Hf O Hf O O O O Hf O Hf O O O O O O O O O O Hf O O Hf O Hf O O O Ca O Ca Ca Ca Ca O O Sc O O O Sc Ca O O", "tags": "00100110100011011001000010011011101100100111100001101101110010010111010111121121111211222212122221221222112121112122112211122111221212221122211211111111111111111", "positions_angstrom": [[9.808, 4.388, 6.257], [6.827, 3.411, 8.051], [8.04, 9.018, 12.404], [0.954, 9.727, 6.705], [6.502, 7.398, 5.709], [4.91, 6.611, 10.101], [2.894, 4.443, 9.304], [2.878, 5.903, 8.613], [8.351, 7.805, 10.012], [0.759, 0.532, 5.719], [5.803, 4.938, 6.261], [9.678, 7.114, 7.713], [3.061, 3.89, 13.573], [4.946, 0.053, 11.555], [9.866, 4.404, 7.872], [3.072, 8.321, 9.572], [0.462, 4.893, 12.753], [4.779, 7.23, 7.546], [6.358, 0.833, 6.693], [9.71, 1.655, 10.987], [8.28, 4.0, 5.863], [10.03, 7.358, 6.15], [0.396, 3.266, 5.765], [7.738, 0.859, 7.592], [6.438, 4.475, 10.29], [0.888, 8.255, 6.024], [6.811, 3.658, 6.455], [0.961, 10.214, 11.896], [2.498, 9.537, 12.007], [4.859, 0.7, 7.409], [0.026, 4.125, 9.305], [1.702, 6.999, 11.537], [2.729, 1.287, 14.281], [3.263, 0.778, 7.843], [5.83, 3.369, 9.292], [2.835, 4.678, 10.909], [3.914, 7.117, 8.889], [10.159, 9.804, 7.727], [3.621, 3.953, 12.099], [6.037, 6.415, 6.904], [4.265, 3.652, 8.87], [9.555, 6.856, 12.092], [5.816, 1.87, 9.945], [1.547, 3.637, 8.978], [5.835, 5.736, 11.098], [0.844, 1.93, 6.57], [7.196, 6.24, 8.063], [6.655, 10.052, 5.712], [10.175, 5.834, 5.583], [3.91, 2.469, 11.562], [0.088, 5.518, 10.114], [2.39, 1.992, 7.133], [0.648, 9.205, 10.583], [4.417, 1.237, 10.654], [7.415, 8.677, 6.106], [0.75, 1.22, 11.302], [9.719, 3.092, 10.252], [3.346, 0.907, 9.461], [9.21, 0.554, 8.238], [8.287, 7.394, 8.481], [0.385, 6.022, 11.633], [6.299, 2.237, 5.848], [8.869, 8.301, 5.462], [2.054, 8.412, 10.845], [10.222, 1.77, 7.769], [6.88, 6.714, 11.792], [8.732, 1.383, 12.212], [3.408, 2.677, 14.695], [7.6, 8.695, 7.748], [9.028, 0.612, 9.837], [2.43, 9.941, 7.373], [8.226, 7.628, 11.645], [5.826, 2.789, 18.308], [10.004, 4.075, 15.772], [6.828, 3.812, 15.989], [6.365, 9.251, 23.396], [5.939, 4.562, 14.351], [1.147, 0.872, 17.428], [2.867, 9.254, 23.398], [2.995, 2.751, 19.204], [10.098, 0.459, 19.594], [8.793, 10.403, 14.065], [5.067, 2.621, 14.579], [4.612, 6.848, 21.394], [5.093, 6.208, 14.846], [4.653, 0.274, 17.576], [4.61, 2.85, 22.97], [9.863, 6.812, 23.355], [1.113, 9.573, 21.585], [2.863, 3.999, 23.408], [3.566, 8.04, 18.145], [6.361, 1.558, 23.341], [4.754, 5.727, 17.521], [2.864, 0.188, 21.865], [1.106, 1.602, 21.385], [6.365, 0.189, 21.868], [4.609, 1.598, 21.384], [0.858, 8.874, 17.753], [9.865, 0.192, 21.871], [9.865, 9.256, 23.403], [8.811, 1.722, 14.959], [4.614, 9.571, 21.579], [8.114, 1.602, 21.389], [4.615, 8.104, 22.975], [1.211, 1.785, 19.284], [6.368, 4.581, 17.87], [1.111, 2.85, 22.975], [10.052, 5.014, 17.639], [6.358, 3.999, 23.398], [9.784, 10.109, 17.786], [4.449, 7.51, 16.255], [9.492, 5.092, 14.185], [8.116, 8.105, 22.976], [9.671, 9.774, 15.694], [6.362, 5.439, 21.874], [2.862, 5.44, 21.88], [4.62, 6.801, 19.374], [1.112, 6.085, 17.229], [1.114, 8.107, 22.98], [9.862, 1.56, 23.346], [6.304, 5.507, 19.705], [2.791, 0.223, 19.593], [3.111, 8.787, 15.528], [9.864, 5.442, 21.881], [8.117, 6.85, 21.393], [6.512, 9.659, 18.12], [0.145, 9.997, 13.221], [6.203, 8.044, 19.262], [8.114, 4.324, 21.588], [8.118, 9.573, 21.583], [8.07, 5.606, 17.682], [2.864, 6.811, 23.351], [6.172, 0.279, 19.749], [2.859, 1.557, 23.336], [1.113, 4.326, 21.593], [6.367, 6.809, 23.346], [7.032, 1.701, 15.773], [6.74, 0.265, 14.396], [4.609, 4.322, 21.583], [8.112, 2.853, 22.975], [9.861, 4.001, 23.407], [4.6, 1.509, 19.232], [0.422, 3.406, 18.369], [1.11, 6.853, 21.397], [4.984, 4.917, 12.272], [7.116, 0.174, 11.221], [5.961, 8.612, 16.429], [4.237, 10.203, 13.904], [0.76, 7.997, 15.666], [2.689, 4.465, 17.873], [0.691, 2.145, 15.676], [7.756, 0.614, 17.258], [7.645, 4.726, 13.507], [2.715, 9.9, 17.661], [2.774, 3.22, 16.038], [9.621, 6.772, 14.937], [9.848, 5.94, 19.545], [8.034, 6.959, 19.324], [1.259, 7.259, 19.238], [2.937, 5.764, 19.758], [8.476, 8.738, 18.384]]}, "run_times": ["melt and quench of 2 cells with the learned potential PET-MAD, 64 runs (161 atoms): 2,062 to 7,058 s each on 4 vCPUs (AMD EPYC, Intel Xeon).", "r²SCAN relaxation, 128 runs (161 atoms): 92 to 856 s each on 16 vCPUs (AMD EPYC, Intel Xeon).", "HSE06 single point, 4 runs (161 atoms): 427 to 442 s each on 16 vCPUs (AMD EPYC)."]}